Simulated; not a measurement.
{"formula": "BaSrAg2Se2F2", "space_group": "P4mm", "property": "Seebeck coefficient against doping and temperature", "of": {"carriers": "holes"}, "method": {"name": "Boltzmann equation at a constant relaxation time, on r²SCAN's bands with spin–orbit coupling", "program": "The DFT code and BoltzTraP2 26.3.1", "known_error": "In our only tests with gaps over 1 eV in r²SCAN, on three oxides and TiCoSb, whose gaps reach 2.2 eV, it fell short of all 14 measured coefficients, typically by a third. Our checks add no k-points between the lines that a note describes, so a value can occasionally be off by several times what they show, above all where many bands cross near an edge, as in a supercell."}, "notes": ["Each mass is that of one parabolic band with as many holes and the same conductivity or Seebeck coefficient.", "While one sign of carrier conducts, the coefficient depends on how the relaxation time changes with energy, and not on its length. The second set of values has scattering in proportion to the density of states, which in doped crystals missed measurements by more, nearly always falling short, and sometimes had the wrong sign.", "Doping only moves the Fermi level in the static crystal's bands, which is crude at 10²¹ per cm³. Phonon drag and polarons are left out, and whether the crystal can be so doped or so heated isn't calculated.", "The remaining notes are on the crystal's structure and ground state.", "r²SCAN puts Cu's and Ag's filled d levels too high, so such a compound's gap is typically 0.6 to 1.1 eV too narrow, and can close."], "caution": "Some of these results are doubtful; see the notes after them.", "structure": {"cell": {"a": 4.256, "c": 9.424}, "sites": [["Ag", "2c", 0.5, 0, 0], ["Ba", "1a", 0, 0, 0.3513], ["Sr", "1b", 0.5, 0.5, 0.6582], ["Se", "1a", 0, 0, 0.8124], ["Se", "1b", 0.5, 0.5, 0.1905], ["F", "2c", 0.5, 0, 0.5182]], "relaxed_in": "r²SCAN", "starting_structure": "a calculated one from the Open Quantum Materials Database"}, "values": {"net_doping_per_cm3": [1e+18, 1e+19, 1e+20, 1e+21], "seebeck_coefficient_microvolt_per_K": {"300 K": [533, 337, 156, 60], "600 K": [640, 442, 252, 102], "900 K": [700, 502, 308, 133]}, "seebeck_coefficient_with_scattering_by_density_of_states_microvolt_per_K": {"300 K": [479, 284, 110, 33], "600 K": [575, 377, 188, 59], "900 K": [632, 436, 243, 83]}, "seebeck_coefficient_by_axis_microvolt_per_K": {"a": {"300 K": [534, 337, 156, 60], "600 K": [640, 442, 252, 102], "900 K": [700, 502, 308, 132]}, "c": {"300 K": [441, 244, 68, 87], "600 K": [594, 399, 234, 184], "900 K": [734, 547, 366, 228]}}, "conductivity_over_relaxation_time_1e18_per_ohm_m_s": {"300 K": [0.028, 0.27, 2.5, 19], "600 K": [0.023, 0.23, 2.2, 19], "900 K": [0.02, 0.2, 2.0, 17]}, "conductivity_over_relaxation_time_by_axis_1e18_per_ohm_m_s": {"a": {"300 K": [0.041, 0.41, 3.7, 29], "600 K": [0.034, 0.34, 3.2, 28], "900 K": [0.03, 0.3, 2.9, 26]}, "c": {"300 K": [0.00068, 0.0063, 0.031, 0.16], "600 K": [0.00029, 0.0029, 0.024, 0.21], "900 K": [0.00026, 0.0026, 0.025, 0.28]}}, "undoped_seebeck_coefficient_microvolt_per_K": {"900 K": -485}, "undoped_seebeck_coefficient_with_scattering_by_density_of_states_microvolt_per_K": {"900 K": -846}, "undoped_seebeck_coefficient_by_axis_microvolt_per_K": {"a": {"900 K": -373}, "c": {"900 K": -944}}, "undoped_conductivity_over_relaxation_time_1e18_per_ohm_m_s": {"900 K": 0.00041}, "undoped_conductivity_over_relaxation_time_by_axis_1e18_per_ohm_m_s": {"a": {"900 K": 0.0005}, "c": {"900 K": 0.00024}}, "undoped_carriers_of_each_sign_per_cm3": {"900 K": 4600000000000000.0}, "fermi_level_below_the_valence_band_top_eV": {"300 K": [-0.1, -0.04, 0.04, 0.2], "600 K": [-0.26, -0.14, -0.01, 0.19], "900 K": [-0.44, -0.26, -0.08, 0.16]}, "conductivity_mass_in_electron_masses": {"300 K": [1.0, 1.0, 1.1, 1.5], "600 K": [1.2, 1.2, 1.3, 1.5], "900 K": [1.4, 1.4, 1.4, 1.6]}, "seebeck_mass_in_electron_masses": {"300 K": [1.4, 1.4, 1.4, 2.0], "600 K": [1.6, 1.6, 1.6, 1.8], "900 K": [1.7, 1.7, 1.7, 1.7]}, "highest_power_factor_over_relaxation_time_1e10_W_per_m_K2_s": {"300 K": 7.2, "600 K": 20, "900 K": 31}, "doping_at_that_power_factor_per_cm3": {"300 K": 8e+20, "600 K": 7e+20, "900 K": 7e+20}, "seebeck_coefficient_at_that_power_factor_microvolt_per_K": {"300 K": 68, "600 K": 126, "900 K": 157}, "with_a_coefficient_of_at_least_100_microvolt_per_K": {"highest_power_factor_over_relaxation_time_1e10_W_per_m_K2_s": {"300 K": 6.0}, "doping_at_that_power_factor_per_cm3": {"300 K": 1e+20}, "seebeck_coefficient_at_that_power_factor_microvolt_per_K": {"300 K": 143}}, "gap_of_these_bands_eV": 1.53}, "ground_state": {"method": "r²SCAN", "program": "dft", "energy_above_hull_meV_per_atom": 7, "magnetic_order": "none"}, "notes_on_the_results": {"notes": ["The bands have a gap of 1.53 eV, against a gap of 1.62 eV without spin–orbit coupling.", "Within 0.3 eV of their top, the valence bands have maxima at Γ (one valley) and at Γ (one valley, 0.15 eV lower).", "The sums count the calculated bands' states within 1.2 eV of the band edges, with BoltzTraP2's limit on the Fermi function's argument (fd._FD_XMAX) set to 60. For the second set, our script finds the mean squared velocity at each energy in bins of 0.005 meV, on up to eight randomly shifted k-meshes.", "BoltzTraP2 interpolated the bands from 207 k-points that symmetry leaves distinct, and misses further points near the edges by about 1 meV. The crystal's lattice planes lie up to 9.4 Å apart, so each k-point near a band edge was put on a line of 12 across the zone, at right angles to those planes. As a check, the sums were repeated with lines of half as many, and with a Fourier series that is smoother from one line to the next, each time with other random shifts. That changes the given tables of Seebeck coefficients and conductivities by 1% or less, with a coefficient's size taken as at least 86 μV/K and at most 500.", "The undoped values hang on the gap, and the coefficient above all on the assumption that electrons and holes have the same relaxation time. At 900 K they hold only for a perfect crystal, since a real one's defects can outnumber so few carriers. At 300 and 600 K so few carriers cross the gap that they aren't given.", "The values without an axis are for grains of all orientations side by side. It can conduct under 5% as well along c as it does at best, so the coefficient there is of little use.", "The highest power factor is sought among the dopings of 10¹⁷ to 10²¹ per cm³ that give the coefficient the carriers' own sign, and leave the Fermi level within 0.5 eV of the gap. At 300 K its coefficient is under 100 μV/K in size, so the carriers' own conduction of heat would leave a poor thermoelectric."]}, "run_times": {"this_property": ["r²SCAN+SOC single point with band energies, 3 runs (8 atoms, 64 k-points): from 12 s (bands at 52 k-points) to 17 s (bands at 45 k-points) on 16 vCPUs (AMD EPYC), summing to 46 s.", "r²SCAN+SOC single point with band energies (8 atoms, 64 k-points, bands at 108 k-points): 2.9 min on 4 vCPUs (Intel Xeon).", "BoltzTraP2, band interpolation and Boltzmann transport, 3 runs (8 atoms, 10 bands): from 11 s (207 irreducible k-points) to 18 s (153 irreducible k-points) on 4 vCPUs (AMD EPYC), summing to 45 s.", "BoltzTraP2, band interpolation and search for valleys (8 atoms, 10 bands, 105 irreducible k-points): 2 s on 4 vCPUs (Intel Xeon).", "Together these used 27 vCPU-minutes."]}}